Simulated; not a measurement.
{"material": "amorphous SiO₂/largely crystalline HfO₂ with an oxide layer of 75% Sm and 25% Ti", "family": "dipole layers between amorphous silica and largely crystalline hafnia", "design": {"dopant": "Ti", "codopant": "Sm", "share": 75}, "added_cations_1e14_per_cm2": {"Sm": 5.44, "Ti": 1.81}, "method": "Learned potentials made this structure. NEP89 quenched the two films, and PET-MAD relaxed them, and then, with every mass set to 25 u, melted the middle of the stack at 5000 K, held it at 3200 K for 4.5 ps, cooled it to 1400 K in 9 ps and then to 100 K, and relaxed it. r²SCAN in our DFT code at 500 eV (PAW, Γ point, dipole correction) then relaxed it for up to 12 steps, towards 0.12 eV/Å. Atoms tagged 0 stayed where the potentials put them, and those tagged 2 moved as one body. The undoped stacks' and crystalline oxides' values were calculated beforehand in our DFT code, with the same PAW files. A threshold shift is the vacuum step of a blank, which is the same stack with a layer of HfO₂, less this stack's. The learned potential is poor for open 4f shells, so it melted Y in place of Sm, and only the DFT relaxation tells the two apart. There Sm is trivalent, with its 4f electrons held in the core, so their levels are left out of the gap.", "check_against_measurements": "This method missed its check: for six elements, differences between mean shifts were 0.32 V off, where 0.25 was allowed and predicting no change gives 0.44. That supports a large change's direction, and not its size. The other quantities are unchecked. No measured shift was compared for Sm. Measured with Ti alone, in other stacks: about +0.25 V for 1 nm of its oxide (Maeng et al., Applied Physics Letters 96, 082905, 2010).", "limits": "There is no silicon channel, gate metal or fixed charge, and the layer was put at the interface by hand. The potentials have no explicit long-range electrostatics. PET-MAD's energies favour large dipoles more than r²SCAN's do, so it probably exaggerates differences between layers. The slab's free faces can set its gap. The melt's height is fixed by an assumed volume for each oxide, which the added thickness mostly repeats.", "note": "This is one small glass. Its step scatters from glass to glass by 0.6 to 1.2 V, depending on the layer, so only the mean of many is a prediction. A state's shares are as our DFT code divides it among the atoms, and another division would give other shares.", "caution": "Some of these results are doubtful; see the notes after them.", "zero_of_the_shifts": "The blank only adds HfO₂ to HfO₂, which should shift nothing, yet its vacuum step lies 0.26 ± 0.05 V from that of the stack with no layer, for an unknown cause. So the zero of these shifts is unsure by about that much, and those from the blank were mostly more negative than the measured ones.", "threshold_shift_of_all_cells_V": {"mean": -0.375, "standard_error": 0.073, "cells": 128, "mean_from_the_stack_with_no_layer": -0.11}, "r2SCAN": {"vacuum_step_hafnia_less_silica_eV": -0.428, "slab_gap_eV": 3.513, "highest_filled_state_shares": {"O": 0.95, "Si": 0.01, "Hf": 0.03, "Sm": 0.01, "Ti": 0.0}, "lowest_empty_state_shares": {"O": 0.24, "Si": 0.0, "Hf": 0.08, "Sm": 0.01, "Ti": 0.66}, "threshold_shift_V": -1.122, "largest_force_left_eV_per_angstrom": 0.061, "dopants": {"Sm": {"effective_coordination_number": 5.23, "oxygen_bond_angstrom": 2.34, "share_of_its_oxygens_on_Si": 0.52, "share_of_its_oxygens_on_Hf": 0.56}, "Ti": {"effective_coordination_number": 3.77, "oxygen_bond_angstrom": 1.852, "share_of_its_oxygens_on_Si": 0.0, "share_of_its_oxygens_on_Hf": 0.75}}, "Si_O_Si_bridges": 41, "oxygens_on_one_Si": 14, "O_O_bonds": 0}, "structure_from_the_learned_potentials": {"cell_angstrom": [10.5, 10.5, 29.0], "elements": "O O Si O O O O O O O Si O O O Si Si O O Si Si O O Si Si O O Si O Si Si O Si Si Si Si Si O Si Si O Si O Si O O O O O Si O O O O O O Si O O O O O O O Si O O Si O O O O O Hf O O Hf O O O O O Hf Hf Hf O Hf O O O O Hf O O O Hf O O Hf Hf O O O O O O O Hf O O O Hf Hf Hf O O O O O O O O Hf O O O Hf Hf Hf O Hf O Hf O O Hf O O O O Hf Hf Hf O O O Sm Sm Ti Ti O Sm O O O O O O Sm Sm O O O Sm O O", "tags": "010111010010110100001001011111000111000000000101000011110111110111111000211212212211112222212211112211211212211121122121221121121222211211221221111111111111111111111", "positions_angstrom": [[8.918, 8.432, 8.292], [1.589, 1.676, 14.26], [9.775, 1.052, 7.058], [7.938, 10.119, 10.068], [9.764, 8.205, 10.848], [5.116, 1.348, 13.512], [4.837, 8.443, 7.89], [0.712, 7.355, 16.449], [6.283, 1.078, 8.505], [0.777, 1.049, 6.47], [5.578, 10.5, 12.691], [5.702, 6.305, 5.461], [0.982, 10.133, 10.21], [4.989, 6.659, 9.91], [7.134, 6.383, 6.333], [2.27, 9.625, 11.03], [3.78, 4.45, 5.206], [2.109, 9.531, 5.346], [1.842, 8.138, 6.187], [5.511, 2.351, 7.86], [7.936, 6.165, 14.669], [2.535, 3.349, 7.16], [4.111, 5.93, 5.857], [7.93, 3.86, 10.298], [6.579, 3.515, 7.637], [0.007, 6.717, 13.042], [0.548, 1.107, 9.8], [0.933, 6.135, 10.642], [0.398, 7.334, 11.618], [8.515, 8.585, 9.861], [4.159, 5.885, 7.481], [8.142, 3.76, 7.359], [2.794, 3.078, 8.729], [10.192, 3.13, 11.942], [2.006, 5.016, 11.097], [8.437, 2.545, 16.334], [8.94, 2.442, 6.758], [2.239, 0.499, 6.044], [9.228, 8.556, 6.701], [8.087, 7.658, 5.932], [5.133, 6.892, 8.324], [8.111, 5.044, 6.334], [3.501, 2.99, 5.895], [4.367, 2.756, 8.928], [4.866, 2.257, 6.385], [10.342, 1.806, 11.07], [2.849, 6.98, 5.538], [6.772, 4.916, 10.612], [3.508, 9.333, 8.219], [3.264, 0.193, 7.325], [6.653, 6.576, 7.876], [2.259, 8.384, 7.756], [7.38, 7.542, 10.308], [1.148, 3.874, 12.066], [5.785, 3.899, 15.473], [1.54, 0.174, 13.651], [0.204, 7.961, 6.244], [2.479, 4.321, 9.723], [7.456, 2.292, 10.496], [5.628, 0.415, 11.083], [1.968, 9.568, 14.8], [7.151, 10.122, 12.986], [8.663, 4.085, 8.87], [6.828, 0.82, 10.05], [3.41, 9.526, 9.852], [9.154, 4.208, 11.323], [6.3, 6.467, 10.898], [1.839, 1.9, 9.276], [6.082, 6.765, 12.436], [9.102, 10.183, 6.449], [2.8, 1.732, 5.113], [9.939, 0.973, 8.678], [10.344, 8.057, 23.46], [9.698, 2.955, 19.381], [3.368, 5.654, 17.979], [6.843, 2.81, 23.463], [1.603, 4.983, 20.276], [1.596, 4.103, 23.835], [3.343, 1.334, 22.073], [5.233, 0.112, 20.165], [10.342, 9.309, 21.877], [3.343, 2.808, 23.461], [1.467, 2.258, 16.368], [3.318, 0.564, 19.376], [1.716, 3.642, 17.783], [5.249, 1.902, 15.396], [8.594, 1.664, 23.887], [3.343, 6.585, 22.075], [6.844, 6.584, 22.075], [8.592, 9.353, 23.835], [8.594, 5.472, 22.362], [3.396, 2.646, 15.702], [10.344, 6.587, 22.071], [1.592, 1.662, 23.885], [1.896, 9.099, 16.972], [6.991, 9.77, 17.796], [0.931, 4.167, 15.33], [10.293, 9.721, 19.768], [3.344, 8.058, 23.462], [5.093, 1.662, 23.886], [1.508, 0.267, 20.236], [7.879, 6.618, 17.63], [10.343, 1.336, 22.074], [0.918, 8.378, 18.826], [8.573, 4.114, 16.102], [5.094, 6.912, 23.887], [5.12, 8.784, 17.104], [6.842, 9.308, 21.878], [10.342, 4.059, 21.88], [3.837, 2.446, 19.172], [6.915, 9.403, 19.781], [6.843, 5.401, 16.181], [6.845, 8.057, 23.462], [0.002, 5.62, 18.237], [5.855, 7.848, 19.044], [5.089, 4.103, 23.835], [8.59, 4.104, 23.837], [1.834, 8.226, 11.796], [6.844, 1.335, 22.075], [3.536, 9.374, 18.307], [8.596, 6.912, 23.887], [5.093, 0.222, 22.362], [8.546, 5.229, 20.226], [9.758, 9.733, 17.678], [3.343, 4.058, 21.877], [9.716, 7.395, 17.896], [6.82, 6.07, 19.385], [1.592, 0.223, 22.36], [5.083, 5.314, 20.236], [5.093, 5.473, 22.362], [5.093, 9.352, 23.835], [8.592, 0.223, 22.362], [6.843, 4.057, 21.879], [8.348, 9.555, 15.333], [3.37, 4.367, 19.477], [1.591, 9.353, 23.833], [8.486, 0.292, 20.197], [5.887, 7.33, 15.849], [3.344, 9.307, 21.878], [10.344, 2.808, 23.463], [1.818, 5.515, 16.779], [1.592, 5.473, 22.362], [1.592, 6.912, 23.887], [3.422, 8.118, 16.183], [6.663, 4.458, 18.266], [3.176, 7.729, 13.981], [6.924, 8.033, 13.985], [10.329, 4.514, 19.769], [8.351, 10.5, 16.818], [9.817, 1.655, 16.126], [7.572, 2.848, 19.642], [7.83, 1.89, 17.712], [2.864, 5.802, 15.02], [7.444, 1.707, 15.312], [3.08, 5.404, 12.219], [9.548, 2.876, 13.386], [0.077, 10.268, 13.15], [2.715, 3.943, 13.933], [9.672, 5.039, 14.209], [2.575, 0.094, 12.308], [1.919, 0.626, 17.473], [4.836, 9.14, 13.249], [8.842, 0.719, 13.768], [5.109, 0.084, 16.238], [8.739, 8.204, 19.649]]}, "structure_after_r2SCAN": {"cell_angstrom": [10.5, 10.5, 29.0], "elements": "O O Si O O O O O O O Si O O O Si Si O O Si Si O O Si Si O O Si O Si Si O Si Si Si Si Si O Si Si O Si O Si O O O O O Si O O O O O O Si O O O O O O O Si O O Si O O O O O Hf O O Hf O O O O O Hf Hf Hf O Hf O O O O Hf O O O Hf O O Hf Hf O O O O O O O Hf O O O Hf Hf Hf O O O O O O O O Hf O O O Hf Hf Hf O Hf O Hf O O Hf O O O O Hf Hf Hf O O O Sm Sm Ti Ti O Sm O O O O O O Sm Sm O O O Sm O O", "tags": "010111010010110100001001011111000111000000000101000011110111110111111000211212212211112222212211112211211212211121122121221121121222211211221221111111111111111111111", "positions_angstrom": [[8.918, 8.432, 8.292], [2.057, 1.684, 14.18], [9.775, 1.052, 7.058], [7.964, 10.12, 10.002], [9.845, 8.303, 10.806], [5.415, 1.398, 13.467], [4.837, 8.443, 7.89], [1.272, 7.217, 16.133], [6.283, 1.078, 8.505], [0.777, 1.049, 6.47], [5.819, 10.542, 12.628], [5.702, 6.305, 5.461], [1.083, 10.205, 10.219], [5.016, 6.679, 9.909], [7.134, 6.383, 6.333], [2.415, 9.721, 10.988], [3.78, 4.45, 5.206], [2.109, 9.531, 5.346], [1.842, 8.138, 6.187], [5.511, 2.351, 7.86], [8.282, 6.006, 14.372], [2.535, 3.349, 7.16], [4.111, 5.93, 5.857], [7.964, 3.868, 10.311], [6.579, 3.515, 7.637], [0.203, 6.902, 12.955], [0.541, 1.135, 9.81], [1.022, 6.24, 10.534], [0.555, 7.463, 11.518], [8.538, 8.587, 9.867], [4.159, 5.885, 7.481], [8.142, 3.76, 7.359], [2.794, 3.078, 8.729], [10.334, 3.255, 11.88], [2.106, 5.126, 10.988], [8.925, 2.468, 16.142], [8.94, 2.442, 6.758], [2.239, 0.499, 6.044], [9.228, 8.556, 6.701], [8.087, 7.658, 5.932], [5.133, 6.892, 8.324], [8.111, 5.044, 6.334], [3.501, 2.99, 5.895], [4.367, 2.756, 8.928], [4.866, 2.257, 6.385], [10.343, 1.833, 11.102], [2.849, 6.98, 5.538], [6.789, 4.911, 10.636], [3.508, 9.333, 8.219], [3.264, 0.193, 7.325], [6.653, 6.576, 7.876], [2.259, 8.384, 7.756], [7.442, 7.537, 10.464], [1.293, 3.96, 11.903], [6.2, 3.824, 15.25], [1.981, 0.177, 13.604], [0.204, 7.961, 6.244], [2.55, 4.404, 9.618], [7.519, 2.293, 10.49], [5.675, 0.456, 11.034], [2.464, 9.569, 14.687], [7.409, 10.176, 12.755], [8.663, 4.085, 8.87], [6.874, 0.835, 10.021], [3.516, 9.599, 9.804], [9.215, 4.239, 11.277], [6.284, 6.448, 10.93], [1.801, 1.975, 9.305], [5.905, 6.697, 12.455], [9.102, 10.183, 6.449], [2.8, 1.732, 5.113], [9.939, 0.973, 8.678], [11.017, 8.003, 23.148], [10.357, 2.831, 19.043], [4.08, 5.559, 17.734], [7.516, 2.756, 23.151], [2.271, 4.972, 19.987], [2.27, 4.049, 23.522], [4.017, 1.28, 21.761], [5.915, 0.064, 19.852], [11.015, 9.255, 21.565], [4.017, 2.754, 23.148], [1.987, 2.214, 16.315], [3.954, 0.476, 19.103], [2.311, 3.605, 17.746], [5.76, 1.817, 15.366], [9.267, 1.61, 23.575], [4.017, 6.531, 21.763], [7.518, 6.53, 21.762], [9.265, 9.299, 23.523], [9.267, 5.418, 22.05], [3.91, 2.522, 15.698], [11.018, 6.533, 21.759], [2.266, 1.608, 23.573], [2.462, 9.018, 16.731], [7.632, 9.62, 17.476], [1.567, 4.067, 15.288], [10.953, 9.639, 19.467], [4.017, 8.004, 23.15], [5.766, 1.608, 23.574], [2.15, 0.191, 19.955], [8.49, 6.54, 17.328], [11.016, 1.282, 21.762], [1.522, 8.248, 18.561], [9.037, 4.045, 15.98], [5.767, 6.858, 23.575], [5.645, 8.648, 16.935], [7.516, 9.254, 21.566], [11.016, 4.005, 21.568], [4.52, 2.356, 18.893], [7.569, 9.352, 19.473], [7.268, 5.301, 15.966], [7.518, 8.003, 23.15], [0.615, 5.549, 17.941], [6.488, 7.778, 18.806], [5.762, 4.049, 23.523], [9.263, 4.05, 23.525], [2.018, 8.284, 11.648], [7.517, 1.281, 21.763], [4.09, 9.241, 18.114], [9.269, 6.858, 23.575], [5.767, 0.168, 22.05], [9.224, 5.128, 19.902], [10.414, 9.591, 17.322], [4.016, 4.004, 21.565], [10.3, 7.318, 17.62], [7.483, 6.006, 19.112], [2.265, 0.169, 22.047], [5.752, 5.25, 19.966], [5.766, 5.419, 22.05], [5.766, 9.298, 23.523], [9.265, 0.169, 22.05], [7.516, 4.003, 21.567], [8.852, 9.524, 14.998], [4.035, 4.271, 19.229], [2.265, 9.299, 23.521], [9.157, 0.227, 19.885], [6.403, 7.231, 15.676], [4.017, 9.253, 21.565], [11.017, 2.754, 23.151], [2.473, 5.461, 16.621], [2.266, 5.419, 22.05], [2.265, 6.858, 23.575], [3.947, 7.98, 15.969], [7.196, 4.424, 17.99], [3.679, 7.508, 13.642], [7.361, 7.982, 13.771], [11.039, 4.386, 19.422], [8.974, 10.397, 16.515], [10.321, 1.594, 16.001], [8.17, 2.738, 19.46], [8.266, 1.772, 17.467], [3.504, 5.613, 14.85], [7.941, 1.675, 15.078], [3.204, 5.522, 12.079], [9.895, 3.013, 13.384], [0.543, 10.241, 13.073], [3.364, 3.734, 13.762], [10.282, 5.146, 14.276], [2.923, 0.156, 12.2], [2.501, 0.545, 17.33], [5.16, 9.179, 13.181], [9.211, 0.765, 13.377], [5.628, -0.027, 16.115], [9.368, 8.133, 19.366]]}, "notes_on_the_results": {"known_limit": "Where our DFT code holds a lanthanide's 4f shell in the core, it uses pslibrary's PAW files with an added f projector. That projector was set by agreement with VASP, so a repeat in VASP isn't wholly independent. "}, "run_times": ["melt and quench of 2 cells with the learned potential PET-MAD, 64 runs (165 atoms): 2,816 to 5,030 s each on 4 vCPUs (AMD EPYC, Intel Xeon).", "r²SCAN relaxation in our DFT code, 128 runs (165 atoms): 167 to 1,316 s each on 16 vCPUs (AMD EPYC, Intel Xeon).", "HSE06 single point in our DFT code, 4 runs (165 atoms): 504 to 948 s each on 16 vCPUs (AMD EPYC, Intel Xeon)."]}